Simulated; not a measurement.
{"formula": "SrMg3SiN4", "space_group": "I4_1/a", "property": "relaxed structure and ground state", "method": {"name": "RPBE", "program": "dft", "in_general": "The crystal is relaxed with density functional theory in a plane-wave PAW code, using RPBE, a GGA functional, with spin. DFT starts from a learned potential's guess (PET-MAD or PET-OMat) where that lies near the starting structure, and from the starting structure too where the guess goes far. A few collinear magnetic orders are tried wherever a moment survives, and the relaxation keeps the starting symmetry unless such an order lowers it. All this is at 0 K, for perfectly ordered crystals, without zero-point energy, spin–orbit coupling, a Hubbard U or long-range dispersion forces."}, "values": {"volume_Å3_per_atom": 13.12, "density_g_per_cm3": 3.44, "formation_energy_eV_per_atom": -0.815, "band_gap_eV": 2.32, "least_direct_gap_eV": 2.62, "magnetic_order": "none"}, "structure": {"origin_choice": 2, "cell": {"a": 11.722, "c": 13.752}, "sites": [["Sr", "16f", 0.2394, 0.0119, 0.326], ["Mg", "16f", 0.003, 0.3898, 0.8208], ["Mg", "16f", 0.0216, 0.41, 0.5602], ["Mg", "16f", 0.0261, 0.4031, 0.0618], ["Si", "16f", 0.036, 0.4274, 0.3063], ["N", "16f", 0.0436, 0.0961, 0.4165], ["N", "16f", 0.0526, 0.0769, 0.2002], ["N", "16f", 0.0803, 0.0748, 0.6854], ["N", "16f", 0.0944, 0.0861, 0.9488]], "relaxed_in": "RPBE", "starting_structure": "a measured one from the Crystallography Open Database", "before_relaxation": {"space_group": "I4_1/a", "origin_choice": 2, "cell": {"a": 11.495, "c": 13.512}, "sites": [["Sr", "16f", 0.2409, 0.0068, 0.3196], ["Mg", "16f", 0.0063, 0.3931, 0.8193], ["Mg", "16f", 0.0213, 0.4104, 0.5607], ["Mg", "16f", 0.0249, 0.4056, 0.0623], ["Si", "16f", 0.0331, 0.4247, 0.3075], ["N", "16f", 0.0473, 0.0947, 0.4196], ["N", "16f", 0.0554, 0.0783, 0.1985], ["N", "16f", 0.0786, 0.0765, 0.6862], ["N", "16f", 0.0904, 0.0852, 0.9469]]}}, "measured": ["Measured at an unlisted temperature: a = 11.495 Å and c = 13.512 Å (Schmiechen et al., Chemistry of Materials, 2014; COD 4001936). The relaxed volume is 5.8% larger. In the measured cell, the relaxed fractional coordinates put every atom within 0.11 Å of its measured place."], "notes_on_the_results": {"notes": ["Relaxed SrMg₃SiN₄: space group I4_1/a, 72 atoms in the primitive cell, 13.12 Å³ per atom, 3.44 g/cm³", "Neighbours: Sr has 8 N (7 at 2.68 to 3.04 and 1 at 3.52 Å), 7 Mg at 3.22 to 3.46 Å, 3 Si (1 at 3.25, 1 at 3.28 and 1 at 3.32 Å) and 2 Sr at 3.45 Å [2 more N at 3.77 to 3.80 Å]. Mg1 has 5 N (4 at 2.10 to 2.29 and 1 at 2.84 Å) and 1 Si at 2.80 Å. Mg2 has 4 N at 2.03 to 2.22 Å [MgN₄, with angles of 82 to 124°]. Mg3 has 4 N at 2.09 to 2.29 Å [MgN₄, with angles of 96 to 122°]. Si has 4 N (2 at 1.79, 1 at 1.80 and 1 at 1.81 Å) [SiN₄ tetrahedron, angles 104 to 116°]. N1 has 1 Si at 1.80 Å, 4 Mg (3 at 2.10 to 2.22 and 1 at 2.84 Å) and 2 Sr at 2.79 and 3.52 Å. N2 and N4 have 1 Si at 1.79 Å, 3 Mg at 2.09 to 2.29 Å and 2 Sr at 2.68 to 2.95 Å. N3 has 1 Si at 1.81 Å, 3 Mg (1 at 2.03, 1 at 2.10 and 1 at 2.14 Å) and 2 Sr at 2.71 and 3.04 Å. The shortest Mg–Mg distance is 2.73 Å and Mg–Si 2.73 Å.", "Formation energy: −0.815 eV per atom, from fcc Sr (space group Fm-3m, ferromagnetic in RPBE, unlike the real metal), hcp Mg (space group P6_3/mmc), Si (space group Fd-3m) and N₂ molecules.", "Magnetism: no moments survive from a start with parallel spins.", "Band gap (RPBE): 2.32 eV, indirect, from a point near k = (0, 0, 0.83) to Γ. The least direct gap is 2.62 eV, at Γ. Here k is in the reciprocal axes of the conventional cell."]}, "run_times": {"this_calculation": ["The learned potential PET-MAD, first guess at the structure, which DFT may not use (72 atoms): 14 s on 4 vCPUs (AMD EPYC).", "RPBE single point, 2 runs (72 atoms): 16 s (16 k-points, spin-polarised) and 18 s (4×4×4 k-mesh) on 16 vCPUs (AMD EPYC).", "RPBE relaxation (72 atoms, 16 k-points, 7 steps): 19 s on 16 vCPUs (AMD EPYC).", "RPBE single point with band energies, 3 runs (72 atoms, 16 k-points): from 13 s (bands at 6 k-points) to 35 s (bands at 14 k-points) on 16 vCPUs (AMD EPYC), summing to 70 s.", "Together these used 34 vCPU-minutes."]}}